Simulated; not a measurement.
{"step": "N(CH3)2* → CH3NCH2* + H*", "face": "RuAl(110)", "about": "Part of a network of reactions for the thermal atomic layer deposition of RuAl on itself. The slab was cut from the crystal at rev-vdW-DF2's lattice (a = 2.993 Å), and is 6.3 Å thick, with its lowest 50% of atoms held and Al and Ru outermost. In rev-vdW-DF2 its surface energy is 42% above that of the lowest face that was tried, (100), at chemical potentials midway between those of the film's equilibria with its two neighbouring solids. In rev-vdW-DF2's tests of this slab with Cl, CO and an adatom, a finer k-mesh than the energies' moved an energy of adsorption by up to 0.007 eV (0.4%), a wider cell (where the site was the same) by 0.01 eV (0.6%), and more held layers by 0.05 eV (2.7%), where the percentages are of those energies' mean size. The clean slab has no moment in rev-vdW-DF2, but r²SCAN+rVV10 has a magnetic state that is 1 meV an atom lower, which isn't used.", "method": "Plane-wave PAW DFT in our DFT code. rev-vdW-DF2 made the structures and vibrations, from starts that learned potentials proposed, and r²SCAN+rVV10, optB88-vdW and RPBE are single points on those structures. optB88-vdW is close kin to rev-vdW-DF2, so their agreement shows little, and RPBE has no dispersion, so it binds large fragments too weakly. A star marks what is adsorbed. Each fragment is alone in its cell on a clean face, where a film that grows is crowded and rough. Energies are electronic, with no zero-point energy unless they say so. The slab is Al32Ru32, with its lowest 32 atoms held, in a cell of 1.01 nm² by 22.5 Å, with a dipole correction. Its k-mesh is 2×2 shifted for structures and 3×3 for energies, which are extrapolated from a Gaussian smearing of 0.2 eV. Each energy had a search for lower electronic states. rev-vdW-DF2's also tested for a magnet, and the other methods have spin only where it found one. Wavenumbers are with the slab held still, so by the reduced mass the stretch of a bond to one of its atoms is too low, by up to about half where that atom is much the lighter. Reactants and products are each at their lowest found, and apart, from runs that aren't among those timed here. Atoms count as bonded within 1.22 times the sum of their covalent radii plus 0.1 Å, and hollows of different stacking aren't told apart.", "search": "The learned potential PET-MAD began 18 scans and 40 guesses with the bonds half made, and refined the lowest, which it also tried at 24 other places. Another learned potential climbed from 32 copies of the lowest tops. DFT tried 3 of the lowest paths, and a lower one may exist. Moves between sites and conformers are taken to be faster than the step. One calculator jumped between all these structures, which is the likely cause of any warning on its trajectory's energy.", "known_errors": ["Against 15 barriers of small molecules on Ru, Rh, Ir and NiAl, derived from measurements (three are those of functionals that match molecular beams, one of them RPBE), the mean absolute error was 0.41 eV (46% of the mean size) in rev-vdW-DF2, 0.50 (55%) in r²SCAN+rVV10, 0.35 (39%) in optB88-vdW and 0.16 (18%) in RPBE. On average rev-vdW-DF2 put the 7 from the gas 0.56 eV (77%) too low, the 5 splittings on the surface 0.29 eV (31%) too low and the 3 recombinations 0.28 eV (22%) too high. In rev-vdW-DF2, 29 differences between them of over 0.2 eV (0.87 on average) were 58% off, and 86% had the right sign. So rev-vdW-DF2 missed our pass mark (0.2 eV and 25%, with differences under 50% off and 85% right in sign). RPBE met it. Trends between faces are barely tested. No measured case had a halogen, a precursor or a large ligand, or was on Mo or a silicide.", "A random 162 steps were searched again on PET-MAD alone, about three times as hard and from another seed. In rev-vdW-DF2 its top was over 0.1 eV lower (about 14% of a typical barrier) in 24, and that much higher in 11. Only 10 of the lower ones were converged saddles that lead to the products, and those were at most 0.5 eV lower.", "As a test of the program alone, VASP made r²SCAN+rVV10 single points on the same structures for 1099 steps of smaller fragments without spin. Its barriers differed from our DFT code's by a mean 0.004 eV (0.6% of their mean size), and by at most 0.03."], "outcome": "The top is a saddle that was converged on DFT's forces, with a negative curvature along its mode. DFT relaxations from its two sides gave the structures before and after it. Those could stop at 0.05 eV/Å, so either may be a shelf and no true minimum.", "top_above_the_reactants_eV": {"rev-vdW-DF2": 0.27, "r²SCAN+rVV10": 0.25, "optB88-vdW": 0.36, "RPBE": 0.33, "range": "0.11 eV, 36% of their mean size (0.11 eV without RPBE)"}, "reaction_energy_eV": {"rev-vdW-DF2": -0.7, "r²SCAN+rVV10": -0.88, "optB88-vdW": -0.55, "RPBE": -0.59, "range": "0.33 eV, 49% of their mean size (0.33 eV without RPBE)", "signs": "agree"}, "rates": {"about": "By transition-state theory, at kT/h over the highest in free energy of the top and the two sides, with no tunnelling, diffusion or count of equivalent paths. Where two fragments meet, a constant is per site, and is to be multiplied by both coverages. The adsorbate's atoms vibrate harmonically on a rigid slab, with imaginary modes and those under 50 cm⁻¹ raised to that, which understates the entropy of what is loosely bound.", "°C": [200, 300, 400], "forward": {"rev-vdW-DF2_zero_point_change_to_the_top_eV": -0.12, "rev-vdW-DF2_prefactor_over_the_top_at_300_°C_per_s": "3.7e+12", "log10_rate_constant_per_s": {"rev-vdW-DF2": [10.9, 11.3, 11.5], "r²SCAN+rVV10": [11.2, 11.5, 11.7], "optB88-vdW": [10.0, 10.5, 10.9], "RPBE": [10.3, 10.7, 11.0], "range": [1.2, 1.0, 0.8], "range_without_RPBE": [1.2, 1.0, 0.8]}}, "backward": {"rev-vdW-DF2_zero_point_change_to_the_top_eV": 0.05, "rev-vdW-DF2_prefactor_over_the_top_at_300_°C_per_s": "1.1e+13", "log10_rate_constant_per_s": {"rev-vdW-DF2": [2.1, 4.0, 5.4], "r²SCAN+rVV10": [0.5, 2.7, 4.3], "optB88-vdW": [2.8, 4.6, 5.9], "RPBE": [2.6, 4.5, 5.8], "range": [2.3, 1.9, 1.6], "range_without_RPBE": [2.3, 1.9, 1.6]}}}, "in_rev-vdW-DF2": {"apart": {"N(CH3)2*": "H to 1 Ru; N to 1 Al and 1 Ru", "CH3NCH2*": "C to 2 Ru; H to 1 Ru; N to 1 Al and 1 Ru", "H*": "H to 2 Ru"}, "along_the_path": {"before": {"eV_against_the_top_on_the_structures_mesh": -0.28, "parting_C1–H2_Å": 1.14, "bonded": "H to 1 Ru; N to 1 Al and 1 Ru"}, "top": {"eV_against_the_top_on_the_structures_mesh": 0.0, "parting_C1–H2_Å": 1.5, "bonded": "C to 1 Ru; H to 1 Ru; N to 1 Al and 1 Ru"}, "after": {"eV_against_the_top_on_the_structures_mesh": -0.69, "parting_C1–H2_Å": 2.56, "bonded": "C to 1 Ru; H to 2 Ru; N to 1 Al and 1 Ru"}}, "at_the_top": {"bonds_to_the_slab_Å": {"C1–Ru(s)": [2.24], "H2–Ru(s)": [1.65], "N5–Al(s)": [1.97], "N5–Ru(s)": [2.17]}, "own_bonds_Å": {"C1–H3": 1.11, "C1–H4": 1.1, "C1–N5": 1.46, "N5–C6": 1.48, "C6–H7": 1.1, "C6–H8": 1.1, "C6–H9": 1.1}, "bader_charge_e": -0.78, "bader_charges_e": {"C1": 0.17, "H2": -0.07, "H3": 0.01, "H4": 0.02, "N5": -1.24, "C6": 0.3, "H7": 0.01, "H8": -0.0, "H9": 0.01}, "work_function_eV": {"clean": 4.91, "with_it": 4.39}, "d_band_centre_of_the_bonded_atoms_when_clean_eV": -0.83, "largest_move_of_a_slab_atom_Å": 0.16, "wavenumbers_cm-1": "811i 120 164 198 220 279 350 374 410 584 798 912 1035 1072 1112 1149 1216 1386 1410 1421 1437 1906 2856 2893 2940 2957 2971", "structure_Å": "C1 0.00 0.00 2.09; H2 -0.61 -1.21 1.43; H3 0.21 -0.76 2.87; H4 -0.71 0.73 2.52; N5 1.26 0.59 1.65; C6 2.07 1.04 2.80; H7 2.14 0.23 3.55; H8 3.09 1.28 2.46; H9 1.63 1.93 3.27; Ru(s) -0.88 -0.33 0.05; Al(s) 1.89 -0.44 0.10; Ru(s) 0.91 2.03 0.06"}}, "run_times": ["a search for a fragment's poses with the learned potential PET-MAD (73 atoms): 247 s on 16 vCPUs (Intel Xeon).", "a search for a step's saddles with the learned potential PET-MAD (73 atoms): 470 s on 16 vCPUs (AMD EPYC).", "rev-vdW-DF2 search for a saddle and its ends in our DFT code, with the learned potential PET-MAD choosing the steps (73 atoms): 394 s on 16 vCPUs (AMD EPYC).", "rev-vdW-DF2 relaxation of a slab in our DFT code (64 atoms): 22 s on 16 vCPUs (AMD EPYC).", "rev-vdW-DF2 single point on a slab in our DFT code, with a search for lower electronic states, 3 runs (64 to 73 atoms): 40 to 566 s each on 16 vCPUs (AMD EPYC, Intel Xeon).", "r²SCAN+rVV10 single point on a slab in our DFT code, with a search for lower electronic states, 2 runs (64 to 73 atoms): 60 to 97 s each on 16 vCPUs (AMD EPYC).", "optB88-vdW single point on a slab in our DFT code, with a search for lower electronic states, 2 runs (64 to 73 atoms): 60 to 61 s each on 16 vCPUs (Intel Xeon).", "RPBE single point on a slab in our DFT code, with a search for lower electronic states, 2 runs (64 to 73 atoms): 22 s each on 16 vCPUs (AMD EPYC, Intel Xeon).", "searches for saddles and their ends with a learned potential, and not DFT (73 atoms): 23 s on one shared H100.", "rev-vdW-DF2 force constants of an adsorbate by finite differences in our DFT code, 2 runs (73 atoms): 315 to 824 s each on 16 vCPUs (Intel Xeon)."]}